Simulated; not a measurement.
{"subject": "SiGe with Mn on 6.25% of the Ge sites (1.5×10²¹ cm⁻³)", "series": ["Dopants on 6.25% of the Ge sites of SiGe (1.5×10²¹ cm⁻³)", "Mn on Ge in SiGe"], "host": {"name": "SiGe", "space_group": "F-43m", "conventional_vectors_ang": {"a": [5.547, 0.0, 0.0], "b": [0.0, 5.547, 0.0], "c": [0.0, 0.0, 5.547]}, "about": "Its lattice was relaxed beforehand in our DFT code, with r²SCAN. It's an ordered model of an alloy whose real crystals are usually disordered.", "conduction_edge_at": "0.83 of the way from Γ to X", "valence_edge_at": "Γ"}, "cell": {"about": "One neutral dopant in a periodic cell with the undoped lattice, so the dopants form an ordered array, all of them substitutional, with no pairs, clusters or compensating defects. It doesn't show whether so much can be dissolved, or how much of it would be active in a real sample. In particular, one neutral dopant can't form a negative DX centre by taking another's electron.", "formula": "Ge15Si16Mn", "nearest_dopants_apart_ang": 9.6, "vectors_ang": [[-5.547, 5.547, 5.547], [5.547, -5.547, 5.547], [5.547, 5.547, -5.547]]}, "structure": {"method": "r²SCAN in VASP 6.6.1 (our patched build), on a k-mesh of 3×3×3, through Γ, with our own optimiser. PBEsol first relaxed 7 starts with no symmetry in a cell of 64 atoms: the dopant on its site, with its neighbours moved out or in, with a bond broken in either of two ways, and shaken. r²SCAN then relaxed the lowest few there, each with the symmetry that it nearly had, and the best once more with no symmetry and a bond stretched. The lowest, and up to three others that might be lower at this concentration, were then relaxed in this cell. A form with less symmetry is taken only if it's lower by about 0.03 eV. In r²SCAN, a dopant whose valence differs from the replaced atom's began with a moment, and unless one is given lost it, or was lower without it. A hybrid's own relaxation, which wasn't run, might trap a carrier that this leaves free.", "known_error": "The search can miss a lower form for a dopant with two or more spare electrons. ", "site": "Ge site, beside 4 Si", "point_group": "-43m", "keeps_the_site's_symmetry": true, "dopant's_move_ang": 0.0, "bonds_ang": ["Si 2.414", "Si 2.414", "Si 2.414", "Si 2.414"], "moment_bohr_magnetons": 3.0, "the_replaced_atom's_bonds_ang": ["Si 2.402", "Si 2.402", "Si 2.402", "Si 2.402"], "atoms_near_the_dopant_ang": ["Mn 0.000 0.000 0.000", "Si 1.394 -1.394 -1.394", "Si -1.394 -1.394 1.394", "Si -1.394 1.394 -1.394", "Si 1.394 1.394 1.394", "Ge -0.005 -2.778 2.778", "Ge -0.005 2.778 -2.778", "Ge -2.778 -0.005 2.778", "Ge 2.778 2.778 0.005", "Ge 2.778 0.005 2.778", "Ge -2.778 2.778 -0.005", "Ge 0.005 2.778 2.778", "Ge 0.005 -2.778 -2.778", "Ge 2.778 -0.005 -2.778", "Ge 2.778 -2.778 -0.005", "Ge -2.778 0.005 -2.778", "Ge -2.778 -2.778 0.005"]}, "lattice_strain": {"method": "r²SCAN in VASP 6.6.1 (our patched build): the doped cell's stress, less the undoped cell's and corrected for the plane waves' cutoff and the forces left on its atoms, over the host's stiffness. This is the strain that would free the cell, to first order, averaged over the dopant's orientations. It includes the free carriers' own effect. The bands below are at the undoped lattice, and the gap's further change is the undoped host's under this strain, in r²SCAN.", "known_error": "Against measured lattices, for 17 dopants in Si, Ge, diamond, GaAs, GaSb and two oxides, the median error in the strain over the dopants' density was 0.25 Å³, or 9%, with every sign right, which passed our check. In those oxides, Nb's in SrTiO₃ was 1% too large, and Sn's in In₂O₃ 37% too small. It has no layered host.", "mean_linear_strain_percent": 0.088, "linear_strain_over_the_dopants'_density_ang3": 0.6, "gap's_further_change_eV": 0.004}, "bands": {"method": "Each method is a self-consistent run in VASP 6.6.1 (our patched build) on the structure above, with a Gaussian smearing of 0.08 eV and no spin–orbit coupling. Our own script unfolds its orbitals by projecting them on the host's Bloch states. A doped cell's band edge is where most of the weight of the host's edge state has gone, so the dopant's own states may lie in the gap beyond it. Where the dopant splits degenerate states, an edge or valley is the mean of those that fold onto one k-point of the cell. Changes are from the same cell with no dopant, and an edge's own shift is against the mean potential at the cores of the host's atoms beyond the dopant's neighbours. A share on an atom is that of the weight within all the atoms' spheres. Carriers count as free where over half of their orbital (or 35%, if that gives a whole number of them) lies on the host's few states nearest the edge, or nearly all on its nearest dozen, and the edge itself holds some. Two filled orbitals that share one such state evenly count as one. The plane waves reach 430 eV, with the PAW files Ge_GW, Mn_pv and Si_GW. Levels are from the doped cell's valence edge, and their ranges are over the k-points that were run. The dopant's own are the states with over a quarter of their weight on it, within the energies that were looked at. For these levels, an edge that isn't well defined is taken as the undoped cell's, aligned by the potential at the cores, or, in a cell with no free carriers or partly filled band, as its lowest empty level, if that is higher.", "known_error": "Which of a dopant's carriers are bound, and its own levels, weren't checked against measurements, and one dopant in a cell can't be a mixture of charge states. Mo on 6.25% of In₂O₃'s In sites has no free electrons here in HSE06, though measured Mo-doped films have 2 to 5×10²⁰ cm⁻³. In our tests on F in ZnO and Al in Si, a cutoff of 620 eV with finer grids moved the meta-GGAs' change of gap, Fermi level and mass by at most 1%. For Al in 54 atoms of Si, a finer k-mesh moved HSE06's by 3%, 1% and under 1%. The array's shape matters. For 147 dopants in two shapes of cell, scaled to one concentration, r²SCAN's change of gap differed by a median of 0.012 eV (28% of it), and for one in ten by over 0.04 eV, or more than its own size. ", "HSE06, a screened hybrid": {"k_mesh": "2×2×2, shifted off Γ", "spin": "It was started with a moment, and the array's moments are all parallel. An edge's level is the two spins' mean.", "outcome": "The dopant mixes so strongly with the host's valence band that its holes are neither clearly free nor clearly bound, so they are given no number, Fermi level or mass.", "moment_bohr_magnetons": {"cell": 3.0, "in_the_dopant's_sphere": 3.86, "in_its_neighbours'": -0.43}, "undoped_gap_eV": 1.091, "conduction_edge": {"shift_eV": 0.067, "weight_kept_percent": 82, "on_the_dopant_percent": 13.0, "split_in_the_minority_spin_between": [{"shift_eV": -0.063, "weight_percent": 82}, {"shift_eV": 0.766, "weight_percent": 7}], "minority_spin_over_majority_eV": -0.26}, "valence_edge": {"note": "It isn't well defined, since the dopant spreads its weight over levels that lie well apart.", "split_in_the_majority_spin_between": [{"shift_eV": -0.624, "weight_percent": 38}, {"shift_eV": 0.932, "weight_percent": 57}]}, "next_valleys": [{"band": "conduction", "at": "L", "from_the_edge_when_undoped_eV": 0.426, "change_eV": null}], "impurity_bands_in_the_gap": [{"spin": "majority", "range_at_its_few_k_points_eV": [0.0, 0.93], "on_the_dopant_percent": 20, "on_its_neighbours_percent": 29, "can_hold_electrons": 2}], "dopant's_own_levels": [{"shell": "d", "lies": "in the conduction band", "spin": "minority", "mean_eV": 1.59, "range_eV": [1.59, 1.59], "filled_percent": 0, "on_the_dopant_percent": 50}, {"shell": "d", "lies": "in the conduction band", "spin": "minority", "mean_eV": 2.03, "range_eV": [1.92, 2.09], "filled_percent": 0, "on_the_dopant_percent": 49}], "energies_looked_at_eV": [-0.9, 3.2], "notes": ["Its k-mesh is too coarse to give a wide band's mean level or filling, and may part one such band into several entries."]}, "r²SCAN, a meta-GGA": {"k_mesh": "6×6×6, shifted off Γ", "spin": "It was started with a moment, and the array's moments are all parallel. An edge's level is the two spins' mean.", "outcome": "The dopant mixes so strongly with the host's valence band that its holes are neither clearly free nor clearly bound, so they are given no number, Fermi level or mass.", "moment_bohr_magnetons": {"cell": 3.0, "in_the_dopant's_sphere": 3.49, "in_its_neighbours'": -0.33}, "undoped_gap_eV": 0.774, "conduction_edge": {"shift_eV": 0.045, "weight_kept_percent": 68, "on_the_dopant_percent": 23.0, "split_in_the_minority_spin_between": [{"shift_eV": -0.138, "weight_percent": 68}, {"shift_eV": 0.659, "weight_percent": 17}], "minority_spin_over_majority_eV": -0.366}, "valence_edge": {"note": "It isn't well defined, since the dopant spreads its weight over levels that lie well apart.", "split_in_the_majority_spin_between": [{"shift_eV": -0.603, "weight_percent": 38}, {"shift_eV": 0.807, "weight_percent": 57}]}, "next_valleys": [{"band": "conduction", "at": "L", "from_the_edge_when_undoped_eV": 0.421, "change_eV": null}], "impurity_bands_in_the_gap": [{"spin": "majority", "mean_eV": 0.27, "range_eV": [-0.06, 0.81], "filled_percent": 10, "on_the_dopant_percent": 26, "on_its_neighbours_percent": 25, "can_hold_electrons": 2}], "dopant's_own_levels": [{"shell": "d", "lies": "in the valence band", "spin": "majority", "mean_eV": -0.03, "range_eV": [-0.25, 0.39], "filled_percent": 61, "on_the_dopant_percent": 32}, {"shell": "d", "lies": "in the conduction band", "spin": "minority", "mean_eV": 1.49, "range_eV": [0.59, 3.29], "filled_percent": 0, "on_the_dopant_percent": 56}], "energies_looked_at_eV": [-0.9, 2.8]}, "TASK, a meta-GGA made for band gaps": {"k_mesh": "6×6×6, shifted off Γ", "spin": "It was started with a moment, and the array's moments are all parallel. An edge's level is the two spins' mean.", "outcome": "The dopant mixes so strongly with the host's valence band that its holes are neither clearly free nor clearly bound, so they are given no number, Fermi level or mass.", "moment_bohr_magnetons": {"cell": 3.0, "in_the_dopant's_sphere": 3.76, "in_its_neighbours'": -0.45}, "undoped_gap_eV": 1.106, "conduction_edge": {"shift_eV": 0.053, "weight_kept_percent": 72, "on_the_dopant_percent": 19.0, "split_in_the_minority_spin_between": [{"shift_eV": -0.118, "weight_percent": 71}, {"shift_eV": 0.654, "weight_percent": 17}], "minority_spin_over_majority_eV": -0.344}, "valence_edge": {"note": "It isn't well defined, since the dopant spreads its weight over levels that lie well apart.", "split_in_the_majority_spin_between": [{"shift_eV": -0.708, "weight_percent": 33}, {"shift_eV": 0.803, "weight_percent": 62}]}, "next_valleys": [{"band": "conduction", "at": "L", "from_the_edge_when_undoped_eV": 0.541, "change_eV": null}], "impurity_bands_in_the_gap": [{"spin": "majority", "mean_eV": 0.2, "range_eV": [-0.2, 0.8], "filled_percent": 12, "on_the_dopant_percent": 24, "on_its_neighbours_percent": 26, "can_hold_electrons": 2}], "dopant's_own_levels": [{"shell": "d", "lies": "in the valence band", "spin": "majority", "mean_eV": -0.19, "range_eV": [-0.37, 0.08], "filled_percent": 69, "on_the_dopant_percent": 30}, {"shell": "d", "lies": "in the conduction band", "spin": "minority", "mean_eV": 2.04, "range_eV": [0.93, 3.76], "filled_percent": 0, "on_the_dopant_percent": 51}], "energies_looked_at_eV": [-1.0, 3.2]}, "LAK, a meta-GGA made for gaps and bonding": {"k_mesh": "6×6×6, shifted off Γ", "spin": "It was started with a moment, and the array's moments are all parallel. An edge's level is the two spins' mean.", "outcome": "The dopant mixes so strongly with the host's valence band that its holes are neither clearly free nor clearly bound, so they are given no number, Fermi level or mass.", "moment_bohr_magnetons": {"cell": 3.0, "in_the_dopant's_sphere": 3.56, "in_its_neighbours'": -0.37}, "undoped_gap_eV": 1.112, "conduction_edge": {"shift_eV": 0.032, "weight_kept_percent": 67, "on_the_dopant_percent": 24.0, "split_in_the_minority_spin_between": [{"shift_eV": -0.155, "weight_percent": 66}, {"shift_eV": 0.637, "weight_percent": 18}], "minority_spin_over_majority_eV": -0.375}, "valence_edge": {"note": "It isn't well defined, since the dopant spreads its weight over levels that lie well apart.", "split_in_the_majority_spin_between": [{"shift_eV": -0.581, "weight_percent": 40}, {"shift_eV": 0.857, "weight_percent": 55}]}, "next_valleys": [{"band": "conduction", "at": "L", "from_the_edge_when_undoped_eV": 0.451, "change_eV": null}], "impurity_bands_in_the_gap": [{"spin": "majority", "mean_eV": 0.35, "range_eV": [0.04, 0.86], "filled_percent": 11, "on_the_dopant_percent": 27, "on_its_neighbours_percent": 26, "can_hold_electrons": 2}], "dopant's_own_levels": [{"shell": "d", "lies": "in the gap", "spin": "majority", "mean_eV": 0.09, "range_eV": [-0.13, 0.46], "filled_percent": 57, "on_the_dopant_percent": 33}, {"shell": "d", "lies": "in the conduction band", "spin": "minority", "mean_eV": 1.77, "range_eV": [0.91, 3.33], "filled_percent": 0, "on_the_dopant_percent": 57}], "energies_looked_at_eV": [-0.9, 3.1]}}, "run_times": ["PBEsol relaxation of a doped cell in VASP, 7 runs (64 atoms): 554 to 1,956 s each on 8 vCPUs (AMD EPYC, Intel Xeon).", "r²SCAN relaxation of a doped cell in VASP, 2 runs (64 atoms): 773 to 1,013 s each on 16 vCPUs (AMD EPYC).", "r²SCAN relaxation of a doped cell in VASP (64 atoms): 1,968 s on 32 vCPUs (AMD EPYC).", "r²SCAN relaxation of a doped cell in VASP (32 atoms): 344 s on 8 vCPUs (AMD EPYC).", "r²SCAN stress of the doped cell in VASP (32 atoms): 824 s on 16 vCPUs (AMD EPYC).", "r²SCAN stress of the undoped cell in VASP (32 atoms): 654 s on 8 vCPUs (AMD EPYC).", "r²SCAN bands of the doped cell in VASP (32 atoms): 646 s on 16 vCPUs (Intel Xeon).", "r²SCAN bands of the undoped cell in VASP (32 atoms): 297 s on 16 vCPUs (AMD EPYC).", "r²SCAN bands of the undoped cell with carriers in a uniform background in VASP (32 atoms): 291 s on 16 vCPUs (AMD EPYC).", "TASK bands of the doped cell in VASP (32 atoms): 465 s on 16 vCPUs (AMD EPYC).", "TASK bands of the undoped cell in VASP (32 atoms): 345 s on 16 vCPUs (AMD EPYC).", "TASK bands of the undoped cell with carriers in a uniform background in VASP (32 atoms): 183 s on 16 vCPUs (AMD EPYC).", "LAK bands of the doped cell in VASP (32 atoms): 801 s on 16 vCPUs (AMD EPYC).", "LAK bands of the undoped cell in VASP (32 atoms): 253 s on 16 vCPUs (AMD EPYC).", "LAK bands of the undoped cell with carriers in a uniform background in VASP (32 atoms): 303 s on 16 vCPUs (AMD EPYC).", "HSE06 bands of the doped cell in VASP (32 atoms): 1,059 s on 32 vCPUs (Intel Xeon).", "HSE06 bands of the undoped cell in VASP (32 atoms): 906 s on 16 vCPUs (AMD EPYC).", "HSE06 bands of the undoped cell with carriers in a uniform background in VASP (32 atoms): 771 s on 16 vCPUs (AMD EPYC)."]}